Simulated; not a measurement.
{"formula": "CaTiVIr2", "space_group": "I-4m2", "property": "electric field gradients and quadrupole couplings", "method": {"name": "r²SCAN", "program": "dft", "known_error": "These runs use's own PAW data, which differ from the ground state's."}, "notes": ["The gradients are for atoms at rest. Vzz is the tensor's principal value of largest size. A coupling is the size of eQVzz/h, for the isotope's tabulated quadrupole moment Q (Stone, IAEA, INDC(NDS)-0833, 2021).", "Spin–orbit coupling is left out, which can move the gradients at and beside Ir. In our tests it moved some heavy elements' by next to nothing, and Bi's in Bi₂Se₃ by over half."], "caution": "Some of these results are doubtful; see the notes after them.", "structure": {"cell": {"a": 4.23, "c": 10.442}, "sites": [["Ca", "2a", 0, 0, 0], ["Ti", "2c", 0, 0.5, 0.25], ["V", "2d", 0, 0.5, 0.75], ["Ir", "4e", 0, 0, 0.3761]], "relaxed_in": "r²SCAN", "starting_structure": "a calculated one from the Alexandria database"}, "values": {"sites": {"Ca": {"Vzz_1e21_V_per_m2": 1.73, "asymmetry": 0.0, "isotope": "43Ca", "quadrupole_coupling_size_MHz": 1.71, "highest_NQR_line_MHz": 0.366}, "Ti": {"Vzz_1e21_V_per_m2": 4.9, "asymmetry": 0.0, "isotope": "49Ti", "quadrupole_coupling_size_MHz": 29.3, "highest_NQR_line_MHz": 6.28}, "V": {"Vzz_1e21_V_per_m2": 2.86, "asymmetry": 0.0, "isotope": "51V", "quadrupole_coupling_size_MHz": 3.59, "highest_NQR_line_MHz": 0.77}, "Ir": {"Vzz_1e21_V_per_m2": -28.0, "asymmetry": 0.24, "Vzz_axis": "along c (towards a neighbouring Ir)", "isotope": "191Ir", "quadrupole_coupling_size_MHz": 552, "highest_NQR_line_MHz": 279}}}, "ground_state": {"method": "r²SCAN", "program": "dft", "energy_above_hull_meV_per_atom": 39, "magnetic_order": "none"}, "notes_on_the_results": {"notes": ["By Löwdin's projections in the DFT code, Ir's d orbitals hold 8.01 electrons, and dxy + dx²−y² − (dxz + dyz)/2 − dz² is +0.03, with z along the axis of Vzz. These counts move charge from anions to cations, so they compare only between sites with like neighbours, and to about 0.03 electron. A positive imbalance makes Vzz more positive, but uneven p orbitals, which aren't counted, often outweigh it.", "The gradient at Ir is less sure than the known error says.", "At Ca, Ti and V, a coarser mesh of k-points may change the gradient by up to a quarter, or by 0.04 × 10²¹ V/m² where it is small."]}, "run_times": {"this_property": ["r²SCAN single point with electric field gradients (5 atoms, 4,608 k-points): 2.1 min on 4 vCPUs (Intel Xeon).", "r²SCAN single point with electric field gradients on a coarser k-mesh as a check (5 atoms, 1,944 k-points): 25 s on 4 vCPUs (Intel Xeon).", "r²SCAN single point (5 atoms, 972 k-points): 18 s on 4 vCPUs (AMD EPYC).", "Together these used 11 vCPU-minutes."]}}